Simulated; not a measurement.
{"formula": "K3AgU2S6", "space_group": "C2/m", "property": "plasma frequency and Fermi velocity", "method": {"name": "r²SCAN+rVV10", "program": "The DFT code and BoltzTraP2 26.3.1", "known_error": "In our tests on 28 metals, its plasma frequencies missed the measured ones by 13% in the median and were mostly too high, most of all in the magnets Fe and FeSn, at 1.7 and 2.6 times the measured."}, "notes": ["BoltzTraP2 interpolated the bands from 4354 irreducible k-points. The sums over the Fermi surface are at 300 K, without spin–orbit coupling. The plasma frequency is Drude's, unscreened. All electrons are taken to have one mean free path λ, which isn't calculated. Correlations that make electrons heavier are left out.", "In reality an actinide's 5f bands are much changed by spin–orbit coupling and by correlation, which are left out, so these figures are only a rough guide wherever those bands reach the Fermi level.", "These are the figures of the magnetic order that is given, and can change much with that order.", "The remaining notes are on the crystal's structure and ground state.", "A partly filled 5f shell has several states in r²SCAN, and a calculation can end in one that is up to 0.1 eV per atom above the lowest, with another gap and another ranking of the magnetic orders.", "The ground state's moments on uranium are the spins alone, without the orbital moments that spin–orbit coupling brings. The real moments on uranium, and their order, may be quite different, or they may vanish.", "r²SCAN puts the filled 5f levels of uranium too high and the empty ones too low, which can close a gap, and then makes its magnetic order unreliable.", "The ground state's two gaps alone don't show whether spin–orbit coupling has inverted the bands.", "r²SCAN+rVV10 can give a metal moments that are too large, or that the real one lacks, and can choose the wrong order."], "caution": "Some of these results are doubtful; see the notes after them.", "values": {"plasma_frequency_eV": 0.36, "rms_fermi_velocity_1e5_m_per_s": 1.15, "resistivity_times_mean_free_path_1e-16_ohm_m2": 451, "lowest_plasma_frequency_eV": 0.08, "highest_plasma_frequency_eV": 0.48, "resistivity_times_mean_free_path_along_best_axis_1e-16_ohm_m2": 261, "resistivity_times_mean_free_path_along_worst_axis_1e-16_ohm_m2": null, "spin_polarisation_of_current_percent": 100}, "structure": {"cell": {"a": 6.979, "b": 12.091, "c": 7.614, "beta": 107.53}, "sites": [["K", "2a", 0, 0, 0], ["K", "4g", 0, 0.3433, 0], ["Ag", "2d", 0, 0.5, 0.5], ["U", "4h", 0, 0.1675, 0.5], ["S", "4i", 0.2169, 0, 0.7026], ["S", "8j", 0.246, 0.3229, 0.7082]], "relaxed_in": "r²SCAN+rVV10", "starting_structure": "a calculated one from the Alexandria database"}, "ground_state": {"method": "r²SCAN+rVV10", "program": "dft", "energy_above_hull_meV_per_atom": 23, "magnetic_order": "ferromagnetic", "kind_of_order_is_decided_in_this_method": false}, "notes_on_the_results": {"notes": ["The plasma frequency is 0.48 eV along a, 0.40 along b and 0.08 normal to the ab plane, with a root mean square of 0.36.", "The resistivity times λ is 261 × 10⁻¹⁶ Ω m² along a, 373 along b and 7900 normal to the ab plane, with a harmonic mean of 451. A product of over 999 isn't given as a value, since it is only rough, and the k-mesh's noise can make it far too low.", "The mean plasma frequency is 0.36 eV for the majority spin and 0.00 eV for the minority spin, which add in squares. In these sums the two spins have 0.10 and 0.00 states per eV and atom. With one relaxation time, the current's spin polarisation is 100%, in favour of the majority spin.", "A plasma frequency under 0.2 eV may be mostly the k-mesh's noise.", "In this method it has few carriers, whose number rests on a slight overlap of the bands, so these figures are only rough.", "The remaining notes are on the crystal's structure and ground state.", "The magnetic order is undecided, since the lowest states are too close to rank with confidence.", "The ground state's bands, in r²SCAN+rVV10, touch or overlap only slightly, and that functional can close a real gap."]}, "run_times": {"this_property": ["r²SCAN+rVV10 single point with band energies, 16 runs (12 atoms, 294 k-points, spin-polarised): from 86 s to 5.3 min (both of those: bands at 725 k-points) on 16 vCPUs, summing to 50 min.", "BoltzTraP2, band interpolation and Boltzmann transport, 4 runs (12 atoms, 4 bands): from 3 s (77 irreducible k-points) to 16 s (1,530 irreducible k-points) on 4 vCPUs (AMD EPYC), summing to 26 s.", "BoltzTraP2, band interpolation and Boltzmann transport (12 atoms, 4 bands, 4,354 irreducible k-points): 55 s on 32 vCPUs (AMD EPYC).", "Together these used 14 vCPU-hours."]}}